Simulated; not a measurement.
{"formula": "Pd5Pt5Cu2", "space_group": "C2/m", "property": "Bader charges", "method": {"name": "r²SCAN, with Bader's analysis of the density", "program": "our DFT code", "known_error": "In our tests on over 100 crystals, our DFT code's and VASP's mean charges of an element differed by 0.01 e in the median, and by about 0.3 e at most, in perchlorates, where our DFT code's match a calculation with all the electrons."}, "notes": ["A Bader charge is not an oxidation state: in a salt it's usually smaller, and in an alloy it also counts how the atoms share the space.", "Our own script averages the atoms' charges, and gives any maximum of the density on a bond between two like atoms of a non-metal or metalloid to those atoms.", "Electrons between the atoms, as in an electride, count as an atom's unless the density has a maximum there.", "The values leave out spin–orbit coupling."], "structure": {"cell": {"a": 11.601, "b": 3.878, "c": 8.645, "beta": 116.18}, "sites": [["Pd", "2a", 0, 0, 0], ["Pd", "4i", 0.1637, 0, 0.4986], ["Pd", "4i", 0.2558, 0, 0.2525], ["Pt", "2d", 0, 0.5, 0.5], ["Pt", "4i", 0.3318, 0, 0.9985], ["Pt", "4i", 0.4217, 0, 0.7502], ["Cu", "4i", 0.0837, 0, 0.7514]], "relaxed_in": "r²SCAN", "starting_structure": "a calculated one from the Alexandria database"}, "values": {"mean_charges_e": {"Pd": 0.05, "Pt": -0.22, "Cu": 0.42}, "mean_basin_volumes_Å3": {"Pd": 14.3, "Pt": 16.5, "Cu": 10.3}}, "ground_state": {"method": "r²SCAN", "program": "our DFT code", "energy_above_hull_meV_per_atom": 16, "magnetic_order": "none"}, "run_times": {"this_property": ["Our DFT code, r²SCAN single point with Bader charges (12 atoms, 525 k-points): 28 s on 16 vCPUs (AMD EPYC)."]}}